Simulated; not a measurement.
{"formula": "BaTiO3", "space_group": "P4mm", "property": "a dopant's or impurity's charge states, levels and formation energy", "of": {"defect": "As on Ba's site"}, "series": ["Guests on Ba's site in BaTiO3 (P4mm)", "As on Ba's site in different crystals"], "results": {"r²SCAN": {"method": {"name": "r²SCAN supercell at one k-point, searched from several starting structures in PBEsol, corrected for its size, and set against HSE06's band edges, with the energies of the states that are stable or nearly so from a larger supercell of 130 atoms", "program": "VASP 6.6.1 for the supercells and the alignment of the band edges, and our DFT code for the host's permittivities, gap in HSE06 and competing phases, with our own scripts for the search, the relaxations and the size correction", "known_error": "As it's run here, against 16 measured levels of s and p elements on a site (12 in Si or Ge), this method was 0.09 eV off on average, or 7% of the gap (34% at worst), where guessing mid-gap is 31% off. That passed our mark. It gave no value for 2 more. The tests of the method as it's run here weren't blind: the calculation, and our rules for which values count, were refined after results on those cases had been seen, though nothing was fitted to them. Formation energies were checked only for 8 interstitial 3d metals in Si, and were 0.43 eV (16%) from measured ones on average, and mostly too low.", "formation_energies": "They are VASP's, all raised by 0.03 eV, which is our DFT code's difference from it on single points at a charge of +1, each with its own elements. That is because VASP's PAW files here are lighter. At a charge of +3 the shifted energy still lies about 0.20 eV above our DFT code's."}, "values": {"host_band_gap_in_HSE06_eV": 3.31, "stable_charges": [3, 2, 1, 0], "further_charges_may_be_stable": true, "transition_levels": [{"charges": "+3/+2", "above_valence_band_eV": 0.23, "below_conduction_band_eV": 3.07}, {"charges": "+2/+1", "above_valence_band_eV": 0.62, "below_conduction_band_eV": 2.69}, {"charges": "+1/0", "above_valence_band_eV": null, "below_conduction_band_eV": null}], "formation_energy_with_fermi_level_at_valence_band_top_eV": {"+3": -2.26, "+2": -2.03, "+1": -1.42, "0": null}, "formation_energy_with_fermi_level_in_mid_gap_eV": 0.24, "growth_for_these_energies": {"favours_the_defect": "most", "chemical_potentials_from_elements_at_0_K_eV": {"As": 0.0, "Ba": -4.47}, "in_equilibrium_with": ["elemental As", "solid Ba₃(AsO₄)₂ from the Materials Project", "solid Ba₄Ti₁₃O₃₀ from the Materials Project"]}, "unpaired_electrons": {"+3": 0, "+2": 1, "+1": 0}, "capture_of_a_carrier": {"charge_before": 2, "captures": "electron", "zero_phonon_line_eV": 2.69, "relaxation_energy_eV": 1.31, "mean_phonon_energy_meV": 59, "huang_rhys_factor": null, "classical_barrier_to_nonradiative_capture_eV": 0.36, "emission_peak_if_radiative_eV": 1.38, "emission_width_at_300_K_eV": 0.73}}, "bader_charges": {"method": "Bader's partition of r²SCAN's density in our DFT code, on VASP's structures and spins, in units of e. They are usually much smaller than formal charges.", "by_the_cell's_charge": {"+3": {"guest": 2.49, "atom_that_it_replaces": 1.57, "nearest_neighbours": [{"element": "O", "count": 4, "mean_charge": -1.19, "in_the_perfect_crystal": -1.3}]}, "+2": {"guest": 2.11, "atom_that_it_replaces": 1.57, "nearest_neighbours": [{"element": "O", "count": 4, "mean_charge": -1.24, "in_the_perfect_crystal": -1.3}]}, "+1": {"guest": 1.79, "atom_that_it_replaces": 1.57, "nearest_neighbours": [{"element": "O", "count": 3, "mean_charge": -1.31, "in_the_perfect_crystal": -1.29}]}}}, "second_code": {"method": "Our DFT code repeated the stable states in r²SCAN as single points on VASP's structures and spins, with its own PAW files and its own energies of the elements. It then searched each for a lower electronic state, with the spin free and the atoms held. The structures, the band edges, any change in a larger supercell and any hydrogen-like estimate are taken from the first calculation, so those aren't checked.", "levels_above_valence_band": {"(+3/+2)": {"VASP_eV": 0.23, "dft_eV": 0.35, "difference_as_percent_of_the_gap": 3.6}, "(+2/+1)": {"VASP_eV": 0.62, "dft_eV": 0.7, "difference_as_percent_of_the_gap": 2.6}}, "formation_energy_from_the_elements_in_mid_gap": {"VASP_eV": 4.68, "dft_eV": 4.71, "difference_as_percent": 0.6}, "search_by_charge": {"+3": "It found no state more than 0.05 eV lower.", "+2": "It found no state more than 0.05 eV lower.", "+1": "It found no state more than 0.05 eV lower."}}, "g0w0": {"method": "Our DFT code ran G₀W₀ from r²SCAN, without spin–orbit coupling, on the host's own cell, with a k-mesh of 4×4×4, and on the defect's closed shells, with the supercell's 60 sites and one k-point. A closed shell's quasiparticle gives the level with the atoms held, and our own code corrects that for the cell's size, taking its charge as a point. VASP's energy of the relaxation that follows is added where an electron leaves, and subtracted where one arrives. A level that takes several electrons at once is the mean of its steps. These levels weren't converged in the cell's size or checked against measurements, and a d or f level can depend strongly on the functional from which G₀W₀ starts.", "host's_gap_eV": 3.32, "levels": {"(+3/+2)": {"r²SCAN's_level_as_percent_of_HSE06's_gap": 7, "G₀W₀'s_level_above_its_valence_band_eV": -0.03, "as_percent_of_its_gap": -1, "steps": [{"from_charge": 3, "to_charge": 2, "G₀W₀'s_level_with_the_atoms_held_eV": 1.33, "r²SCAN's_relaxation_energy_eV": 1.39, "change_in_a_larger_supercell_eV": 0.03}]}}}}, "HSE06": {"method": {"name": "HSE06 supercell at one k-point, with the atoms relaxed from where r²SCAN left them after a search in PBEsol, and corrected for its size, with r²SCAN's changes of energy in a larger supercell of 130 atoms", "program": "Our DFT code, after the semilocal runs in VASP 6.6.1, with our own scripts for the search, the relaxations and the size correction", "known_error": "As it's run here, against 18 measured levels of s and p elements on a site (13 in Si or Ge), this method was 0.08 eV off on average, or 9% of the gap (36% at worst), and mostly too high, where guessing mid-gap is 32% off. That passed our mark. The tests of the method as it's run here weren't blind: the calculation, and our rules for which values count, were refined after results on those cases had been seen, though nothing was fitted to them."}, "values": {"host_band_gap_eV": 3.35, "stable_charges": [3, 2, 1, 0], "further_charges_may_be_stable": true, "transition_levels": [{"charges": "+3/+2", "above_valence_band_eV": 0.33, "below_conduction_band_eV": 3.01}, {"charges": "+2/+1", "above_valence_band_eV": 0.7, "below_conduction_band_eV": 2.64}, {"charges": "+1/0", "above_valence_band_eV": null, "below_conduction_band_eV": null}], "capture_of_a_carrier": {"charge_before": 2, "captures": "electron", "zero_phonon_line_eV": 2.64, "relaxation_energy_eV": 1.62, "mean_phonon_energy_meV": 63, "huang_rhys_factor": null, "classical_barrier_to_nonradiative_capture_eV": 0.16, "emission_peak_if_radiative_eV": 1.02, "emission_width_at_300_K_eV": 0.82}}}, "DD-RSH-CAM": {"method": {"name": "DD-RSH-CAM supercell at one k-point, with the atoms relaxed from where r²SCAN left them after a search in PBEsol, and corrected for its size, with r²SCAN's changes of energy in a larger supercell of 130 atoms", "program": "Our DFT code, after the semilocal runs in VASP 6.6.1, with our own scripts for the search, the relaxations and the size correction", "known_error": "As it's run here, against 16 measured levels of s and p elements on a site (13 in Si or Ge), this method was 0.10 eV off on average, or 10% of the gap (42% at worst), and mostly too high, where guessing mid-gap is 31% off. That passed our mark. It gave no value for 2 more. The tests of the method as it's run here weren't blind: the calculation, and our rules for which values count, were refined after results on those cases had been seen, though nothing was fitted to them."}, "values": {"host_band_gap_eV": 4.31, "stable_charges": [3, 2, 1, 0], "further_charges_may_be_stable": true, "transition_levels": [{"charges": "+3/+2", "above_valence_band_eV": 0.93, "below_conduction_band_eV": 3.38}, {"charges": "+2/+1", "above_valence_band_eV": 1.3, "below_conduction_band_eV": 3.01}, {"charges": "+1/0", "above_valence_band_eV": null, "below_conduction_band_eV": null}], "capture_of_a_carrier": {"charge_before": 2, "captures": "electron", "zero_phonon_line_eV": 3.01, "relaxation_energy_eV": 1.74, "mean_phonon_energy_meV": 65, "huang_rhys_factor": null, "classical_barrier_to_nonradiative_capture_eV": 0.23, "emission_peak_if_radiative_eV": 1.27, "emission_width_at_300_K_eV": 0.86}}}}, "agreement": "The functionals r²SCAN, HSE06 and DD-RSH-CAM agree that this defect can turn positive (a donor level), and that it is stable at a charge of +3, +2, +1 and 0. A level counts here however deep it is, and needn't dope the crystal. Further charges may be stable in each. Of the levels that can be compared, (+3/+2) differs most: r²SCAN, HSE06 and DD-RSH-CAM put it 7%, 10% and 22% of the way up their gaps, and differ by 15% of the gap. Levels that aren't settled in r²SCAN, HSE06 and DD-RSH-CAM are left out of this comparison, and may differ more. These results aren't independent: the hybrids start from r²SCAN's structures and spins, or from each other's, and try no other charge, and r²SCAN takes HSE06's band edges.", "formation_energy_from_the_elements_in_mid_gap": {"about": "The guest comes from its element at 0 K, and any atom that it replaces returns to its own, so no compound limits their chemical potentials. The Fermi level is in the middle of HSE06's gap, and each method has its own lowest charge there. The elements have r²SCAN's structures and magnetic orders in each method, but for weak moments and moves worth under 0.05 eV, and any change that r²SCAN found in a larger supercell is added in each. Unless it's noted otherwise, the r²SCAN and rev-vdW-DF2 values are VASP's, shifted by our DFT code's difference from it on single points in r²SCAN. The HSE06 value comes from the same code and supercells as its levels, with no dispersion forces. The rev-vdW-DF2 value comes from single points in VASP on r²SCAN's structures and spins, at each charge within 0.5 eV of the lowest in r²SCAN. HSE06's and rev-vdW-DF2's formation energies haven't been checked against measurements.", "r²SCAN": {"program": "VASP, shifted towards our DFT code", "charge": 1, "energy_eV": 4.71}, "HSE06": {"program": "our DFT code", "charge": 1, "energy_eV": 4.28, "by_charge_with_fermi_level_at_valence_band_top_eV": {"+3": 1.57, "+2": 1.9, "+1": 2.61}}, "rev-vdW-DF2": {"program": "VASP, shifted towards our DFT code", "charge": 1, "energy_eV": 4.65}, "agreement": {"on_the_sign": "they agree", "spread_eV": 0.43, "spread_as_percent_of_the_mean_size": 9}}, "explaining_quantities": {"about": "These are for the first supercell, and the charges that came out stable, except those whose energy is only an estimate. Each functional relaxes from the last one's structure, and stops once it's predicted to gain under 8 meV more (16 in r²SCAN, after its first step), so distances may be a few hundredths of an Å off its own minimum, or still the last one's. One k-point can split bonds that should be equal, by as much as 6% for a soft centre in a narrow gap, and so a splitting of that size doesn't show a real distortion. A guest's move off its site may be false too. Orbitals are Kohn–Sham ones at the supercell's one k-point, which misses the band edges, and count from that functional's own valence-band top with no correction for the cell's charge, so they aren't transition levels. The nearest atoms needn't all be bonded.", "host_band_edges_on_r²SCAN's_structure_with_the_mean_potentials_aligned": {"r²SCAN": {"valence_band_top_eV": 0.0, "conduction_band_bottom_eV": 2.18}, "HSE06": {"valence_band_top_eV": -0.72, "conduction_band_bottom_eV": 2.58}}, "r²SCAN": {"moments_and_shares": "within VASP's atomic spheres", "nearest_atoms_of_the_replaced_atom_Å": {"O": [2.8, 2.8, 2.81, 2.81, 2.81, 2.81, 2.81, 2.81, 2.91, 2.91, 2.92, 2.92]}, "by_charge": {"+3": {"nearest_atoms_Å": {"O": [1.77, 1.77, 1.77, 1.77, 3.21, 3.24, 3.24], "Ba": [3.03], "Ti": [3.08, 3.08, 3.09, 3.1]}, "guest_off_its_site_Å": 1.37, "largest_move_of_a_host_atom_Å": 0.36, "the_cell's_moment_μB": 0, "highest_filled_orbital": {"eV": -0.49, "percent_on_the_guest": 0}, "lowest_empty_orbital": {"eV": 0.3, "percent_on_the_guest": 35}}, "+2": {"nearest_atoms_Å": {"O": [1.85, 1.85, 1.86, 1.86, 3.11, 3.13, 3.13, 3.15], "Ti": [3.1, 3.11, 3.11, 3.12]}, "guest_off_its_site_Å": 1.12, "largest_move_of_a_host_atom_Å": 0.32, "the_cell's_moment_μB": 1, "moment_on_the_guest_μB": 0.25, "highest_filled_orbital": {"eV": -0.45, "percent_on_the_guest": 0}, "lowest_empty_orbital": {"eV": 0.43, "percent_on_the_guest": 34}}, "+1": {"nearest_atoms_Å": {"O": [1.83, 1.84, 1.84, 3.0, 3.01, 3.03, 3.03, 3.12, 3.12], "Ti": [2.78, 3.38, 3.39]}, "guest_off_its_site_Å": 0.95, "largest_move_of_a_host_atom_Å": 0.3, "the_cell's_moment_μB": 0, "highest_filled_orbital": {"eV": -0.36, "percent_on_the_guest": 0}, "lowest_empty_orbital": {"eV": 2.6, "percent_on_the_guest": 0}}}}, "HSE06": {"moments_and_shares": "Hirshfeld's and Voronoi's, in our DFT code", "nearest_atoms_of_the_replaced_atom_Å": {"O": [2.78, 2.79, 2.79, 2.79, 2.81, 2.81, 2.82, 2.82, 2.93, 2.93, 2.93, 2.94]}, "by_charge": {"+3": {"nearest_atoms_Å": {"O": [1.73, 1.73, 1.73, 1.73, 3.26, 3.29, 3.3], "Ba": [3.0], "Ti": [3.08, 3.08, 3.09, 3.09]}, "guest_off_its_site_Å": 1.41, "largest_move_of_a_host_atom_Å": 0.4, "the_cell's_moment_μB": 0, "highest_filled_orbital": {"eV": -0.52, "percent_on_the_guest": 0}, "lowest_empty_orbital": {"eV": 1.99, "percent_on_the_guest": 44}}, "+2": {"nearest_atoms_Å": {"O": [1.83, 1.83, 1.83, 1.83, 3.16, 3.17, 3.18], "Ti": [3.1, 3.11, 3.11, 3.12], "Ba": [3.13]}, "guest_off_its_site_Å": 1.17, "largest_move_of_a_host_atom_Å": 0.32, "the_cell's_moment_μB": 1, "moment_on_the_guest_μB": 0.43, "highest_filled_orbital": {"eV": -0.33, "percent_on_the_guest": 32}, "lowest_empty_orbital": {"eV": 1.86, "percent_on_the_guest": 42}}, "+1": {"nearest_atoms_Å": {"O": [1.83, 1.83, 1.83, 3.01, 3.03, 3.05, 3.06, 3.14, 3.14], "Ti": [2.78, 3.41, 3.43]}, "guest_off_its_site_Å": 0.96, "largest_move_of_a_host_atom_Å": 0.3, "the_cell's_moment_μB": 0, "highest_filled_orbital": {"eV": -0.44, "percent_on_the_guest": 0}, "lowest_empty_orbital": {"eV": 3.92, "percent_on_the_guest": 0}}}}, "DD-RSH-CAM": {"moments_and_shares": "Hirshfeld's and Voronoi's, in our DFT code", "nearest_atoms_of_the_replaced_atom_Å": {"O": [2.78, 2.79, 2.79, 2.79, 2.81, 2.81, 2.82, 2.82, 2.93, 2.93, 2.93, 2.94]}, "by_charge": {"+3": {"nearest_atoms_Å": {"O": [1.72, 1.72, 1.72, 1.72, 3.26, 3.3, 3.31], "Ba": [3.0], "Ti": [3.08, 3.08, 3.09, 3.09]}, "guest_off_its_site_Å": 1.41, "largest_move_of_a_host_atom_Å": 0.41, "the_cell's_moment_μB": 0, "highest_filled_orbital": {"eV": -0.5, "percent_on_the_guest": 0}, "lowest_empty_orbital": {"eV": 2.87, "percent_on_the_guest": 46}}, "+2": {"nearest_atoms_Å": {"O": [1.81, 1.81, 1.82, 1.82, 3.16, 3.18, 3.18], "Ti": [3.1, 3.1, 3.11, 3.11], "Ba": [3.13]}, "guest_off_its_site_Å": 1.17, "largest_move_of_a_host_atom_Å": 0.34, "the_cell's_moment_μB": 1, "moment_on_the_guest_μB": 0.45, "highest_filled_orbital": {"eV": -0.18, "percent_on_the_guest": 37}, "lowest_empty_orbital": {"eV": 2.82, "percent_on_the_guest": 45}}, "+1": {"nearest_atoms_Å": {"O": [1.81, 1.81, 1.81, 3.02, 3.04, 3.06, 3.08, 3.15, 3.15], "Ti": [2.76, 3.41, 3.43]}, "guest_off_its_site_Å": 0.98, "largest_move_of_a_host_atom_Å": 0.3, "the_cell's_moment_μB": 0, "highest_filled_orbital": {"eV": -0.42, "percent_on_the_guest": 31}, "lowest_empty_orbital": {"eV": 4.88, "percent_on_the_guest": 0}}}}}, "structure": {"host": {"relaxed_in": "r²SCAN", "relaxed_by": "our DFT code", "cell": {"a": 3.972, "c": 4.113}, "sites": [["Ba", "1a", 0, 0, 0], ["Ti", "1b", 0.5, 0.5, 0.4818], ["O", "1b", 0.5, 0.5, 0.0394], ["O", "2c", 0.5, 0, 0.5223]], "starting_structure": "a measured one from the Crystallography Open Database"}, "defect_in_r²SCAN": {"supercell_vectors_Å": [[-3.972, -7.944, -4.113], [3.972, -7.944, 4.113], [-7.944, 3.972, 4.113]], "the_16_nearest_atoms_from_the_guest_by_charge_Å": {"+3": [["O", -1.73, 0.01, -0.37], ["O", 0.0, -1.73, -0.37], ["O", 1.74, 0.0, -0.35], ["O", 0.0, 1.74, -0.35], ["Ba", 0.02, 0.02, -3.03], ["Ti", -2.11, -2.13, -0.71], ["Ti", 2.12, 2.14, -0.66], ["Ti", 2.15, -2.12, -0.67], ["Ti", -2.14, 2.13, -0.69], ["O", -2.03, -2.02, 1.45], ["O", -2.04, 2.04, 1.49], ["O", 2.03, -2.04, 1.49], ["O", 2.05, 2.04, 1.49], ["O", 1.93, 1.94, -2.46], ["O", 1.94, -1.92, -2.48], ["O", -1.93, 1.93, -2.51]], "+2": [["O", -1.73, 0.01, -0.66], ["O", 0.0, -1.73, -0.67], ["O", 0.01, 1.74, -0.66], ["O", 1.74, 0.0, -0.65], ["Ti", -2.07, -2.09, -0.98], ["Ti", 2.09, 2.1, -0.94], ["O", -2.02, -2.02, 1.23], ["Ti", 2.11, -2.08, -0.96], ["Ti", -2.09, 2.1, -0.97], ["O", 2.03, -2.03, 1.26], ["O", -2.02, 2.04, 1.26], ["O", 2.05, 2.04, 1.26], ["Ba", 0.02, 0.02, -3.15], ["O", -2.01, 0.02, 3.27], ["O", 2.03, 0.01, 3.26], ["O", 0.02, -2.01, 3.27]], "+1": [["O", -1.24, 0.53, -1.24], ["O", -1.22, -1.23, 0.6], ["O", 0.53, -1.25, -1.24], ["Ti", -1.58, -1.59, -1.65], ["O", 2.55, -1.43, 0.66], ["O", -1.44, 2.55, 0.67], ["O", 2.57, 0.6, -1.47], ["O", 0.6, 2.57, -1.49], ["O", -1.43, 0.6, 2.71], ["O", 0.6, -1.43, 2.71], ["Ti", 2.64, -1.46, -1.54], ["Ti", -1.47, 2.63, -1.55], ["Ti", -1.45, -1.45, 2.76], ["Ba", 0.54, -3.45, 0.57], ["Ba", -3.45, 0.54, 0.57], ["Ba", 0.54, 0.55, -3.57]]}}}, "notes": {"on all the methods": ["By its imaginary polar vibration the perfect crystal would distort at 0 K, and these numbers are for the undistorted form.", "Charges from +3 to +1 were calculated, in a supercell of 60 atoms whose images lie 9.8 Å apart. There, at one mean-value k-point, away from Γ, VASP relaxed 57 defect structures with PBEsol, and then, with r²SCAN, the best at each charge that the defect held. A relaxation stops, often at its first step in the second functional, once it is predicted to gain under 4 meV more in the first or 8 meV in the second (16 after its first step), and that gain is counted. One that runs out of steps may have up to 50 meV left. The size correction (after Kumagai and Oba) uses a static permittivity taken as 21 to over 200 by axis. In our DFT code's perturbation theory with r²SCAN a polar vibration is imaginary, at 130i cm⁻¹, so the crystal has no static permittivity of its own, and that vibration is taken as real and very soft. Of the structures in PBEsol, 36 began from random distortions, at charges of +3, +2 and +1, and 21 of these came to no usable end. Where PBEsol left other forms near the best there, the lowest few were relaxed in r²SCAN too. Last, four in PBEsol began from the best structure of a nearby charge. That stage, with its finds carried to nearby charges, lowered the first supercell's own state by 0.15 eV at +1.", "Only the nearest neighbours are listed, so longer bonds may be left out.", "Every value leaves out spin–orbit coupling, which in r²SCAN hardly changes the host's gap.", "The host was relaxed with its symmetry kept. On a coarser k-mesh that both codes took, VASP's gap with the supercell's PAW files differs from our DFT code's in HSE06 by −0.095 eV (−2.9%), and in DD-RSH-CAM by −0.104 eV (−2.4%). The conduction-band bottom is set by our DFT code's gap, so depths below it from VASP's cells would change by as much against VASP's own.", "DD-RSH-CAM's share of exact exchange comes from the electronic permittivity in r²SCAN, and wasn't made self-consistent. Fitted to the screening in the random-phase approximation on r²SCAN's bands, its inverse range is 1.45 Å⁻¹.", "The search can still miss a lower structure. In 91 settled defects of a random sample, twelve further random starting structures at each charge that they held lowered the least energy at some Fermi level by over 0.1 eV in 11, in r²SCAN's first supercell. The median of those falls was 0.4 eV (17% of the gap), and the largest 1.9 eV. Counting unstable charges too, 27 of 424 states fell by over 0.1 eV. This record's values include no such further random structures.", "At a charge of +1, the stage with random starts replaced the search's earlier state, for a gain of under 0.5 eV. That earlier state didn't go on to any larger supercell or hybrid, where it could be the lower. ", "To scale any error here, 0.1 eV is 3% of this crystal's gap in HSE06. The tests and other runs of ours that the methods' notes cite mostly used earlier builds of the programs."], "on r²SCAN": ["Aligned by the mean electrostatic potential, HSE06's valence-band top lies 0.73 eV below r²SCAN's, and its conduction-band bottom 0.40 eV above r²SCAN's, whose gap is 2.18 eV with the supercell's settings. Unless it is said below, a deep level stays put while those edges move, so its depth changes by that edge's shift.", "With r²SCAN, VASP also relaxed the states that are stable or nearly so in a larger supercell, of 130 atoms whose images lie 12.6 Å apart, and corrected them likewise. That changed their energies by −0.18 eV at +3, −0.14 eV at +2 and +0.04 eV at +1. The results include those changes, while the structures and the relaxation that follows a capture are the first cell's. Any other charge takes the change of the nearest one that was repeated. Counting from the valence-band top, the first cell alone gave (+3/+2) at 0.20 eV; (+2/+1) at 0.43 eV; (+1/0) not settled. A still larger cell might move (+2/+1) by up to as much again, either way.", "The level (+1/0) isn't settled: at a charge of 0, its electron might trap itself in so polar a crystal, and no distortion that would trap it was calculated. It isn't known whether the defect can turn negative.", "At a charge of +3, it has 4 O at 1.77 Å, where Ba had 12 O at 2.79 to 2.93 Å (of which 8 O are now 3.21 to 4.04 Å away), and lies 1.4 Å off the site. At a charge of +2, with one unpaired electron and 81% of the atoms' spin on one As and four O, it has 4 O at 1.86 Å, where Ba had 12 O at 2.79 to 2.93 Å (of which 8 O are now 3.11 to 3.84 Å away), and lies 1.1 Å off the site. At a charge of +1, it has 7 O at 1.83 to 3.12 Å, where Ba had 12 O at 2.79 to 2.93 Å (of which 5 O are now 3.03 to 3.77 Å away), and lies 1.0 Å off the site.", "At a charge of +2 the defect can capture an electron from the conduction-band bottom, which frees 2.69 eV. The atoms then move, by 9.5 amu^½ Å in mass-weighted distance, and give 1.31 eV to phonons, so the emission peaks at 1.38 eV. Of that relaxation, 0.39 eV is the correction for the cell's size, mostly for the ions' polarisation beyond it. The motion and its forces are only those within the cell. By the forces that set off that motion, the phonons' mean energy is 59 meV. That makes the band 0.66 eV wide at half its height in the cold, and 0.73 eV at 300 K. The two states' parabolas cross 0.36 eV up, which is the classical barrier to capture without light. Any error in HSE06's gap passes into these energies. Stiff modes rule the phonons' mean energy, and far softer ones the atoms' motion, so that Huang–Rhys factor can't be trusted. In our tests of an earlier version of this method in GaN, emission peaks were 0.15 to 0.9 eV too low, or 4 to 26% of its gap.", "That near the valence-band top, and at so high a charge, (+3/+2) may not lie in the gap at all, given the error of the correction for the cell's size.", "These further numbers aren't settled. With a calculated band mass of 0.67 free-electron masses, a hydrogen-like model would bind the electron at a charge of 0 by under 0.01 eV.", "These numbers aren't settled, and are only for information. With the Fermi level at the valence-band top, the formation energy came out at 1.89 eV or less at a charge of 0. A bound isn't a run's energy, but that of the next charge with a weakly bound carrier added.", "O₂ is taken as no richer than at 1000 K and 1 bar, and all else is at 0 K. With the Fermi level less than 1.42 eV above the valence-band top its energy is below zero, so it would form until it had pushed the Fermi level back.", "The level (+3/+2) lies inside r²SCAN's own valence band, and would leave the gap if it moved with that edge to HSE06's. The level (+2/+1) lies inside r²SCAN's own valence band, and would leave the gap if it moved with that edge to HSE06's. By this method, the last hole at a charge of +3 is bound hardly more deeply, if at all, than one that traps itself in the perfect crystal, which gains perhaps 0.20 eV with its self-interaction avoided. So it may belong or pass to the host, and that charge may not be stable. In such a compound of Ti, HSE06's gap may be too wide as well as too narrow, and the levels' depths err with it. The edges' error also passes into the formation energies of charged states, and of those with a shallow or localised carrier.", "The chemical potentials rest on energies at 0 K in r²SCAN, by our DFT code, of the elements, the host and any competing phases, each relaxed within its symmetry and searched for lower magnetic states in small cells. Those phases were picked from lists of known and predicted crystals by earlier calculations and learned potentials' estimates, so one may have been missed. Unmeasured cells that seem to be only the host with a little of the guest weren't counted."], "on HSE06": ["Our DFT code then relaxed the perfect cell and three of the defect's structures in HSE06, on the same lattice. The perfect cell's atoms moved by up to 0.03 Å, which gained 0.16 eV, and the defect's structures were given the same moves beforehand. The valence-band top and the gap of 3.35 eV are HSE06's by our DFT code for the crystal's own cell, whose atoms were relaxed likewise, but on a k-mesh and with its symmetry kept. That widened the gap by 0.04 eV.", "At each structure's end our DFT code searched for a lower electronic state, with the net spin free. The atoms were held in that search, so it can miss a state that is lower only once they have moved. For the states that count it found none more than 0.03 eV lower.", "With r²SCAN, VASP also relaxed the states that are stable or nearly so in a larger supercell, of 130 atoms whose images lie 12.6 Å apart, and corrected them likewise. That changed their energies by −0.18 eV at +3, −0.14 eV at +2 and +0.04 eV at +1. HSE06 wasn't run in that cell, and its energies at those charges are given the same changes. A still larger cell might move a level by up to as much again, either way. Any other charge takes the change of the nearest one that was repeated.", "As the Fermi level rises through the gap, the defect's charge goes from +3 to +2, then +1, then 0. (+3/+2) lies 0.33 eV above the valence-band top and 3.01 eV below the conduction-band bottom. (+2/+1) lies 0.70 eV above the valence-band top and 2.64 eV below the conduction-band bottom. (+1/0) isn't settled: at a charge of 0, its electron might trap itself in so polar a crystal, and no distortion that would trap it was calculated. It isn't known whether the defect can turn negative.", "Counting from the valence-band top, the study from r²SCAN's energies, in HSE06's gap of 3.31 eV on r²SCAN's structure, has (+3/+2) at 0.23 eV; (+2/+1) at 0.62 eV; (+1/0) not settled.", "At a charge of +3, it has 4 O at 1.73 Å, where Ba had 12 O at 2.78 to 2.94 Å (of which 8 O are now 3.26 to 4.09 Å away), and lies 1.4 Å off the site. At a charge of +2, with one unpaired electron and 43% of the atoms' spin on one As, it has 4 O at 1.83 Å, where Ba had 12 O at 2.78 to 2.94 Å (of which 8 O are now 3.16 to 3.89 Å away), and lies 1.2 Å off the site. At a charge of +1, it has 5 O at 1.83 to 3.14 Å, where Ba had 12 O at 2.78 to 2.94 Å (of which 7 O are now 3.03 to 3.79 Å away), and lies 1.0 Å off the site.", "The defect's own relaxation in HSE06 gained 0.12 eV at +3, 0.06 eV at +2 and 0.09 eV at +1.", "At a charge of +2 the defect can capture an electron from the conduction-band bottom, which frees 2.64 eV. The atoms then move, by 10.1 amu^½ Å in mass-weighted distance, and give 1.62 eV to phonons, so the emission peaks at 1.02 eV. Of that relaxation, 0.40 eV is the correction for the cell's size, mostly for the ions' polarisation beyond it. The motion and its forces are only those within the cell. By the forces that set off that motion, the phonons' mean energy is 63 meV. That makes the band 0.75 eV wide at half its height in the cold, and 0.82 eV at 300 K. The two states' parabolas cross 0.16 eV up, which is the classical barrier to capture without light. Any error in HSE06's gap passes into these energies. Stiff modes rule the phonons' mean energy, and far softer ones the atoms' motion, so that Huang–Rhys factor can't be trusted. This hybrid's light, as it's calculated here, wasn't checked against measurement.", "In the study in r²SCAN, the last hole at a charge of +3 is bound hardly more deeply, if at all, than one that traps itself in the perfect crystal, which gains perhaps 0.20 eV with its self-interaction avoided. So it may belong or pass to the host, and that charge may not be stable. In such a compound of Ti, HSE06's gap may be too wide as well as too narrow, and the levels' depths err with it."], "on DD-RSH-CAM": ["Our DFT code then relaxed the perfect cell and three of the defect's structures in DD-RSH-CAM, on the same lattice. The perfect cell's atoms moved by up to 0.04 Å, which gained 0.24 eV, and the defect's structures were given the same moves beforehand. The valence-band top and the gap of 4.31 eV are DD-RSH-CAM's by our DFT code for the crystal's own cell, whose atoms were relaxed likewise, but on a k-mesh and with its symmetry kept. That widened the gap by 0.05 eV. DD-RSH-CAM's share of exact exchange falls from 100% at short range to 18% at long range, which is the inverse of the crystal's electronic permittivity, and is half way between at 0.3 Å. Where a band edge is made of d levels whose shell isn't full, DD-RSH-CAM's gap can be far too wide: by 1 to 3 eV in the monoxides from MnO to NiO (Liu et al., 2020, J. Phys.: Condens. Matter 32, 015502). In our tests it is 0.7 eV too wide in TiO₂, whose shell is empty, and in LiCoO₂, whose cobalt has no moment, it is 6.5 eV where HSE06 gives 4.2.", "At each structure's end our DFT code searched for a lower electronic state, with the net spin free. The atoms were held in that search, so it can miss a state that is lower only once they have moved. For the states that count it found none more than 0.03 eV lower.", "With r²SCAN, VASP also relaxed the states that are stable or nearly so in a larger supercell, of 130 atoms whose images lie 12.6 Å apart, and corrected them likewise. That changed their energies by −0.18 eV at +3, −0.14 eV at +2 and +0.04 eV at +1. DD-RSH-CAM wasn't run in that cell, and its energies at those charges are given the same changes. A still larger cell might move a level by up to as much again, either way. Any other charge takes the change of the nearest one that was repeated.", "As the Fermi level rises through the gap, the defect's charge goes from +3 to +2, then +1, then 0. (+3/+2) lies 0.93 eV above the valence-band top and 3.38 eV below the conduction-band bottom. (+2/+1) lies 1.30 eV above the valence-band top and 3.01 eV below the conduction-band bottom. (+1/0) isn't settled: at a charge of 0, its electron might trap itself in so polar a crystal, and no distortion that would trap it was calculated. It isn't known whether the defect can turn negative.", "Counting from the valence-band top, the study from r²SCAN's energies, in HSE06's gap of 3.3 eV, has (+3/+2) at 0.23 eV; (+2/+1) at 0.62 eV; (+1/0) not settled. That puts (+3/+2) 3.08 eV and (+2/+1) 2.69 eV below HSE06's conduction-band bottom.", "At a charge of +3, it has 4 O at 1.72 Å, where Ba had 12 O at 2.77 to 2.95 Å (of which 8 O are now 3.26 to 4.08 Å away), and lies 1.4 Å off the site. At a charge of +2, with one unpaired electron and 45% of the atoms' spin on one As, it has 4 O at 1.81 Å, where Ba had 12 O at 2.77 to 2.95 Å (of which 8 O are now 3.16 to 3.89 Å away), and lies 1.2 Å off the site. At a charge of +1, it has 4 O at 1.81 to 3.15 Å, where Ba had 12 O at 2.77 to 2.95 Å (of which 8 O are now 3.02 to 3.80 Å away), and lies 1.0 Å off the site.", "The defect's own relaxation in DD-RSH-CAM gained 0.23 eV at +3, 0.12 eV at +2 and 0.14 eV at +1.", "At a charge of +2 the defect can capture an electron from the conduction-band bottom, which frees 3.01 eV. The atoms then move, by 10.3 amu^½ Å in mass-weighted distance, and give 1.74 eV to phonons, so the emission peaks at 1.27 eV. Of that relaxation, 0.41 eV is the correction for the cell's size, mostly for the ions' polarisation beyond it. The motion and its forces are only those within the cell. By the forces that set off that motion, the phonons' mean energy is 65 meV. That makes the band 0.79 eV wide at half its height in the cold, and 0.86 eV at 300 K. The two states' parabolas cross 0.23 eV up, which is the classical barrier to capture without light. Any error in DD-RSH-CAM's gap passes into these energies. Stiff modes rule the phonons' mean energy, and far softer ones the atoms' motion, so that Huang–Rhys factor can't be trusted. This hybrid's light, as it's calculated here, wasn't checked against measurement.", "In the study in r²SCAN, the last hole at a charge of +3 is bound hardly more deeply, if at all, than one that traps itself in the perfect crystal, which gains perhaps 0.20 eV with its self-interaction avoided. So it may belong or pass to the host, and that charge may not be stable."]}, "run_times": ["HSE06 single point, with a search for lower states, in our DFT code, 2 runs (60 atoms): 107 to 219 s each on 8 vCPUs (AMD EPYC).", "HSE06 relaxation, with a search for lower states, in our DFT code, 4 runs (60 atoms): 163 to 1,233 s each on 8 vCPUs (AMD EPYC).", "HSE06 band edges of the host in our DFT code (5 atoms): 8 s on 16 vCPUs (AMD EPYC).", "HSE06 relaxation of the host's own cell in our DFT code (5 atoms): 14 s on 8 vCPUs (AMD EPYC).", "HSE06 band edges of the host in our DFT code (5 atoms): 40 s on 8 vCPUs (Intel Xeon).", "DD-RSH-CAM single point, with a search for lower states, in our DFT code, 2 runs (60 atoms): 159 to 339 s each on 8 vCPUs (AMD EPYC).", "DD-RSH-CAM relaxation, with a search for lower states, in our DFT code, 4 runs (60 atoms): 299 to 1,975 s each on 8 vCPUs (AMD EPYC, Intel Xeon).", "DD-RSH-CAM band edges of the host in our DFT code (5 atoms): 9 s on 16 vCPUs (AMD EPYC).", "DD-RSH-CAM relaxation of the host's own cell in our DFT code (5 atoms): 21 s on 8 vCPUs (AMD EPYC).", "DD-RSH-CAM band edges of the host in our DFT code (5 atoms): 21 s on 8 vCPUs (AMD EPYC).", "HSE06 single point of a reference in our DFT code, 2 runs (1 to 2 atoms): 19 to 57 s each on 8 vCPUs (AMD EPYC).", "r²SCAN single point, with a search for lower states, in our DFT code, 4 runs (60 atoms): 29 to 254 s each on 8 vCPUs (AMD EPYC, Intel Xeon).", "r²SCAN single point of a reference in our DFT code, 2 runs (1 to 2 atoms): 2 to 6 s each on 8 vCPUs (AMD EPYC).", "G₀W₀ of the host in our DFT code (5 atoms): 9 s on 16 vCPUs (AMD EPYC).", "G₀W₀ of a doped supercell in our DFT code (60 atoms): 126 s on 16 vCPUs (Intel Xeon)."]}